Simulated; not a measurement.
{"formula": "Cs2PaTe3O12", "space_group": "R-3m", "property": "relaxed structure and formation energy", "method": {"name": "r²SCAN", "program": "dft", "known_error": "On compounds of Pa to Cm in our tests, with or without rVV10, it missed over 50 measured formation enthalpies by 0.07 to 0.08 eV per atom and 147 volumes by 2.2% on average. Its competing phases and elements may have used any of our builds. Put on one zero, their energies agreed within 0.13 meV per atom in nine of ten, but about one magnetic run in fifty ended in another state."}, "notes": ["A learned potential took the relaxation's first steps, and DFT finished it. No distortion of lower symmetry was looked for, except any that an order of spins or orbitals brings, so the crystal may be unstable against one.", "The values with spin–orbit coupling rest on a further run, with no atom moved. All the others leave it out. With Pa to Cm we haven't tested the coupling's effect on the formation energy against measurement, and it can differ much between functionals and between programs.", "The hull is built from a list of measured and predicted phases of these elements, in the same method. Most of those were relaxed by a learned potential and then loosely by DFT, which in a few left the potential's cell as it was.", "In our tests the cohesive energies of Th to Cm missed by up to 1 eV per atom.", "The states at the Fermi level are averaged over about 0.1 eV.", "A label such as O1 counts that element's sites, in the structure's order.", "The formation energy is relative to bcc Cs, tetragonal Pa, trigonal Te and O₂ molecules.", "Our list of phases has no other structure of this formula, so none was compared.", "Few compounds of Pa have been made, so a missing competing phase is likelier than usual.", "Protactinium has no stable isotope, so this crystal is radioactive."], "caution": "Some of these results are doubtful; see the notes after them.", "values": {"formation_energy_eV_per_atom": -1.835, "energy_above_hull_meV_per_atom": 13, "cohesive_energy_eV_per_atom": 4.54, "band_gap_eV": 0.0, "states_at_fermi_level_per_eV_per_atom": 0.08, "unenhanced_sommerfeld_coefficient_mJ_per_K2_per_mol_of_atoms": 0.19, "density_g_per_cm3": 5.92, "volume_Å3_per_atom": 16.7, "magnetic_order": "none", "formation_energy_with_spin_orbit_eV_per_atom": -1.829, "band_gap_with_spin_orbit_eV": 0.0, "states_at_fermi_level_with_spin_orbit_per_eV_per_atom": 0.08, "dimensions_of_bonding": 3, "is_polar": false, "nearest_neighbours_Å": {"Te–O": 1.94, "Pa–O": 2.17, "Cs–O": 3.25}, "neighbours": {"Cs": "15 O at 3.25 to 3.73 Å [3 more O at 4.14 Å]", "Pa": "6 O at 2.17 Å [PaO₆ octahedron]", "Te": "6 O (2 at 1.94 and 4 at 1.96 Å) [TeO₆ octahedron, angles 86 to 94°]", "O1": "2 Te at 1.96 Å (140° apart) and 2 Cs at 3.25 and 3.67 Å", "O2": "1 Te at 1.94 Å, 1 Pa at 2.17 Å and 3 Cs (1 at 3.35 and 2 at 3.73 Å)"}, "lowest_mixture_of_other_formulas": [{"formula": "CsTe2O6", "space_group": "R-3m", "share_of_atoms": 0.5, "formation_energy_eV_per_atom": -1.29, "structure_is_from": "the Materials Project"}, {"formula": "CsPaTeO6", "space_group": "Imma", "share_of_atoms": 0.5, "formation_energy_eV_per_atom": -2.405, "structure_is_from": "Alexandria"}], "energy_above_that_mixture_meV_per_atom": 13}, "structure": {"cell": {"a": 7.38, "c": 19.116}, "sites": [["Cs", "6c", 0, 0, 0.3817], ["Pa", "3a", 0, 0, 0], ["Te", "9d", 0.5, 0, 0.5], ["O", "18h", 0.1295, 0.8705, 0.1833], ["O", "18h", 0.1366, 0.8634, 0.9328]], "relaxed_in": "r²SCAN", "before_relaxation": {"source": "a calculated one from the Alexandria database", "space_group": "R-3m", "cell": {"a": 7.467, "c": 19.294}, "sites": [["Cs", "6c", 0, 0, 0.3805], ["Pa", "3a", 0, 0, 0], ["Te", "9d", 0.5, 0, 0.5], ["O", "18h", 0.1307, 0.8693, 0.1846], ["O", "18h", 0.1353, 0.8647, 0.9332]]}}, "notes_on_the_results": {"notes": ["Through its 6 O, Pa shares corners with 6 Te. Through its 6 O, Te shares corners with 2 Pa and 4 Te (Te–O–Te 140°). That count leaves out Cs.", "The relaxed crystal is itself among the listed phases, one from Alexandria.", "No moments survive from a start with parallel spins.", "Its Fermi level lies about 0.7 eV above a gap of about 1.8 eV, with 1 electron between them for every 18 atoms.", "By the formula's charges, its Te has a partly filled s shell, so in the real crystal those ions may split into two valences and open a gap. In our tests BaBiO₃, SrBiO₃ and BiO₂ were metals with one Bi site, but had gaps in lower forms with two."]}, "run_times": {"relaxation_and_ground_state": ["The learned potential PET-MAD, first guess at the structure, which DFT may not use (18 atoms): 13 s on 4 vCPUs (AMD EPYC).", "r²SCAN single point, 3 runs (18 atoms): from 11 s (4×4×4 k-mesh, light settings) to 24 s (3×3×3 k-mesh, spin-polarised) on 4 vCPUs (Intel Xeon), summing to 54 s.", "r²SCAN single point (18 atoms, 7×7×7 k-mesh): 13 s on 16 vCPUs (Intel Xeon).", "r²SCAN relaxation (18 atoms, 5×5×5 k-mesh, 5 steps): 18 s on 16 vCPUs (Intel Xeon).", "r²SCAN single point with band energies (18 atoms, 162 k-points, bands at 101 k-points): 22 s on 16 vCPUs (Intel Xeon).", "r²SCAN single point with density of states (18 atoms, 4×4×4 k-mesh, 8×8×8 k-mesh for the density of states): 13 s on 16 vCPUs (Intel Xeon).", "r²SCAN+SOC single point with density of states (18 atoms, 4×4×4 k-mesh, 8×8×8 k-mesh for the density of states): 69 s on 16 vCPUs (Intel Xeon).", "Together these used 40 vCPU-minutes."]}}